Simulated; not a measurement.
{"formula": "K2(O2)F2", "space_group": "P2_1/c", "property": "relaxed structure and formation energy", "method": {"name": "r²SCAN", "program": "dft", "known_error": "On oxides and halides in our tests, it missed measured formation enthalpies by 0.07 eV per atom and volumes by 1% on average. Its competing phases and elements may have used any of our builds. Put on one zero, their energies agreed within 0.13 meV per atom in nine of ten, but about one magnetic run in fifty ended in another state."}, "notes": ["DFT took every step of the relaxation. No distortion of lower symmetry was looked for, except any that an order of spins or orbitals brings, so the crystal may be unstable against one.", "The hull is built from a list of measured and predicted phases of these elements, in the same method. Most of those were relaxed by a learned potential and then loosely by DFT, which in a few left the potential's cell as it was.", "The formula unit of a net moment is KOF.", "The formation energy is relative to bcc K, O₂ molecules and F₂ molecules.", "Where the moments lie on non-metals, the gap in r²SCAN can be far narrower than a hybrid functional's.", "r²SCAN can choose the wrong magnetic order, or give one to a crystal that really has none."], "caution": "Some of these results are doubtful; see the notes after them.", "values": {"formation_energy_eV_per_atom": -1.909, "energy_above_hull_meV_per_atom": 53, "cohesive_energy_eV_per_atom": 3.43, "band_gap_eV": 2.09, "gap_is_direct": true, "least_direct_gap_eV": 2.09, "density_g_per_cm3": 2.14, "volume_Å3_per_atom": 19.2, "magnetic_order": "ferromagnetic", "kind_of_order_is_decided_in_this_method": false, "net_moment_μB_per_formula_unit": 1.0, "dimensions_of_bonding": 3, "is_polar": false, "nearest_neighbours_Å": {"O–O": 1.2, "K–F": 2.61}, "neighbours": {"K": "5 F (3 at 2.61 and 2 at 2.62 Å) and 2 O at 3.29 and 3.31 Å [1 more O at 3.77 Å]", "O": "1 O at 1.20 Å and 2 K at 3.29 and 3.31 Å", "F": "5 K (3 at 2.61 and 2 at 2.62 Å)"}, "shortest_distances_of_other_pairs_Å": {"K–K": 3.67}, "lowest_mixture_of_other_formulas": [{"formula": "KF", "space_group": "Fm-3m", "share_of_atoms": 0.667, "formation_energy_eV_per_atom": -2.929, "structure_is_from": "the Materials Project"}, {"formula": "O2", "space_group": "C2/m", "share_of_atoms": 0.333, "formation_energy_eV_per_atom": -0.028, "structure_is_from": "the Materials Project"}], "energy_above_that_mixture_meV_per_atom": 53}, "structure": {"cell": {"a": 9.998, "b": 3.669, "c": 7.429, "beta": 122.28}, "sites": [["K", "4e", 0.1585, 0.2498, 0.4889], ["O", "4e", 0.5003, 0.5508, 0.5773], ["F", "4e", 0.1519, 0.7512, 0.234]], "relaxed_in": "r²SCAN", "before_relaxation": {"source": "a calculated one from the Alexandria database", "space_group": "P2_1/c", "cell": {"a": 9.988, "b": 3.727, "c": 7.456, "beta": 100.58}, "sites": [["K", "4e", 0.1394, 0.249, 0.4086], ["O", "4e", 0.4519, 0.5483, 0.5357], ["F", "4e", 0.1346, 0.7499, 0.1574]]}}, "notes_on_the_results": {"notes": ["The lowest orders that were compared lie within 1 meV per magnetic atom of each other, so in this method the crystal would order only below about 10 K, if at all, unless other pairs of spins couple more strongly.", "The crystal's relaxation moved far from the starting structure.", "The magnetic order is undecided, since the lowest states are too close to rank with confidence.", "The band gap is direct, at Γ. Both edges of the gap belong to the minority spin."]}, "run_times": {"relaxation_and_ground_state": ["The learned potential PET-MAD, first guess at the structure, which DFT may not use (12 atoms): 16 s on 4 vCPUs (Intel Xeon).", "r²SCAN single point, 22 runs: from 7 s (12 atoms, 30 k-points, light settings) to 32 s (24 atoms, 18 k-points, spin-polarised, light settings) on 4 vCPUs (Intel Xeon), summing to 6.1 min.", "r²SCAN single point, 9 runs (spin-polarised, light settings): from 5 s (24 atoms, 36 k-points) to 18 s (24 atoms, 48 k-points) on 16 vCPUs, summing to 93 s.", "r²SCAN relaxation, 13 runs (spin-polarised): from 4 s (12 atoms, 36 k-points, 2 steps) to 60 s (12 atoms, 36 k-points, 16 steps) on 16 vCPUs, summing to 4.4 min.", "r²SCAN single point with band energies, 3 runs (12 atoms, 180 k-points, spin-polarised): from 6 s (bands at 10 k-points) to 19 s (bands at 108 k-points) on 16 vCPUs, summing to 43 s.", "Together these used 2.2 vCPU-hours."]}}